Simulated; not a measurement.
{"fragment": "MoO", "formula": "MoO", "covered_by": "O*, 12 in the cell, or 10.7 a nm²", "face": "Mo(110)", "about": "Part of a network of reactions for the thermal atomic layer deposition of Mo on itself. The slab was cut from the crystal at rev-vdW-DF2's lattice (a = 3.149 Å), and is 6.7 Å thick, with its lowest 50% of atoms held. In rev-vdW-DF2's tests of this slab with Cl, CO and an adatom, a finer k-mesh than the energies' moved an energy of adsorption by up to 0.03 eV (1.5%), a wider cell (where the site was the same) by 0.02 eV (0.8%), and more held layers by 0.02 eV (0.9%), where the percentages are of those energies' mean size. ", "method": "Plane-wave PAW DFT in our DFT code. rev-vdW-DF2 made the structures and vibrations, from starts that learned potentials proposed, and r²SCAN+rVV10, optB88-vdW and RPBE are single points on those structures. optB88-vdW is close kin to rev-vdW-DF2, so their agreement shows little. RPBE has no dispersion, so it binds large fragments too weakly, to the slab and to each other. A star marks what is adsorbed. Energies are electronic, with no zero-point energy unless they say so. PET-MAD ran with D3 dispersion. The slab is Mo64, with its lowest 32 atoms held, in a cell of 1.12 nm² by 22.5 Å, with a dipole correction. Its k-mesh is 2×2 shifted for structures and 3×3 for energies, which are extrapolated from a Gaussian smearing of 0.2 eV. Each energy had a search for lower electronic states. rev-vdW-DF2's also tested for a magnet, and the other methods have spin only where it found one. In a bond or a structure the slab's atoms are marked (s) and the layer's (l), and z is from the slab's highest atom under the layer alone. Atoms count as bonded within 1.22 times the sum of their covalent radii plus 0.1 Å, and hollows of different stacking aren't told apart. Wavenumbers are with the slab held still, so by the reduced mass the stretch of a bond to one of its atoms is too low, by up to about half where that atom is much the lighter. The layer is held still too, so the stretch of a heavy atom's bond to one of its light atoms can be several times too low. The layer's copies are spectators, and whatever the equation names is added to them. Every structure has that same count, which stay whole on the slab but are arranged anew, and its energy is taken against the layer alone, as its own search arranged it, which needn't be the lowest way. What is added can squeeze the spectators into the rest of a small cell, which can cost more than on a wide face at this coverage. Only a metal atom that is added, bare or in a complex, may bond to spectators, and not if one of its ligands is their like. Any other bond to one counts as another species, and so as another step. Whether such a layer would form, or last at a process's temperature, isn't tested here.", "the_layer_alone_in_rev-vdW-DF2": {"copies_by_their_bonds": {"O to 3 Mo": 11, "O to 4 Mo": 1}}, "known_errors": ["Against 9 binding energies of H, O and small molecules on Ru, Rh and Ir, derived from measurements, the mean absolute error was 0.33 eV (29% of the mean size) in rev-vdW-DF2, 0.49 (43%) in r²SCAN+rVV10, 0.33 (29%) in optB88-vdW and 0.29 (25%) in RPBE. In rev-vdW-DF2, all of them were too strong. RPBE's error is mostly that of NH₃ and two alkanes, which it binds too weakly or not at all. In rev-vdW-DF2, 7 differences between them of over 0.2 eV (0.61 on average) were 25% off, and 100% had the right sign. So rev-vdW-DF2 missed our pass mark (0.2 eV and 25%, with differences under 50% off and 85% right in sign). Trends between faces are barely tested. No measured case had a halogen, a precursor or a large ligand, or was on Mo or a compound.", "In all 26 whole reactions that were checked against tabulated enthalpies (of metal halides, carbonyls and RuO₄), all four methods put the way from the gaseous precursor to the film too far uphill, by a mean 1.6 to 1.9 eV a molecule (47% to 57% of the mean size). Their spread doesn't show this error, and how it's shared among the steps is unknown.", "That check is of clean faces. Among spectators only two values were checked, water's binding among O on Ru and CO's barrier to burning among O on Rh (with 0.44 of a layer, against the measured 0.5), and the mean absolute error was 0.18 eV (20% of the mean size) in rev-vdW-DF2, 0.33 (37%) in r²SCAN+rVV10, 0.18 (21%) in optB88-vdW and 0.27 (30%) in RPBE. These are too few for a pass.", "A lower arrangement may exist. A fragment that is no step's reactant has seldom had such a start.", "Of 161 random states and tops on covered faces, a search twice as long from another seed found one lower by over 0.1 eV for 29 (18%), by 1.12 eV at most, and only a higher one for 25. It found one for 1 of the 2 that had none.", "In 14 random cases with no spin in the narrower cells, VASP's r²SCAN+rVV10 gave the saddles' heights over their two ends within 0.008 eV of this program's on average (1.0% of their mean size), and 0.04 eV at worst."], "search": "The learned potential PET-MAD relaxed 56 starts, and then 32 changes to the lowest. Some were set aside, as it bonded to a spectator (38 starts); it broke up (1 start). Another learned potential relaxed the lowest again. DFT relaxed 5 of the proposed structures.", "reaction": "Mo(solid) + H2O(g) → MoO* + H2(g)", "its_energy_eV": {"covered": {"rev-vdW-DF2": 0.73, "r²SCAN+rVV10": 0.77, "optB88-vdW": 0.64, "RPBE": 1.2, "range": "0.56 eV, 67% of their mean size (0.13 eV without RPBE)", "signs": "agree"}, "clean": {"rev-vdW-DF2": -0.24, "r²SCAN+rVV10": -0.28, "optB88-vdW": -0.41, "RPBE": 0.12}}, "rise_from_the_clean_face_eV": {"rev-vdW-DF2": 0.97, "r²SCAN+rVV10": 1.06, "optB88-vdW": 1.04, "RPBE": 1.09, "range": "0.12 eV, 12% of their mean size (0.09 eV without RPBE)", "signs": "agree"}, "in_rev-vdW-DF2": {"bonded": "Mo to 4 Mo; O to 3 Mo", "bonded_on_the_clean_face": "Mo to 4 Mo; O to 3 Mo", "bonds_to_the_slab_Å": {"Mo1–Mo(s)": [2.44, 2.53, 2.7, 2.87], "O2–Mo(s)": [2.07, 2.11, 2.35]}, "own_bonds_Å": {"Mo1–O2": 2.01}, "bader_charge_e": -0.53, "bader_charges_e": {"Mo1": 0.52, "O2": -1.05}, "work_function_eV": {"the_layer_alone": 5.94, "with_it": 5.5}, "wavenumbers_cm-1": "91 113 219 363 393 532", "to_the_nearest_spectators_Å": ["O2–O(l) 2.77", "O2–O(l) 2.98", "Mo1–O(l) 3.24"], "structure_Å": "Mo1 0.00 0.00 1.68; O2 -1.93 -0.34 1.25; Mo(s) -0.92 -1.34 -0.26; Mo(s) -1.83 1.25 -0.14; Mo(s) 1.73 -1.22 0.00; Mo(s) 0.88 1.38 -0.12; Mo(s) -3.61 -1.33 -0.07; O(l) -3.07 2.18 1.10; O(l) -4.91 -0.40 1.11; O(l) 3.18 -0.31 1.14"}, "notes_on_the_results": {"doubts": ["In rev-vdW-DF2 3 of 5 starts of MoO* didn't stay as they were. The lowest of those bonded to a spectator, or changed or pushed off one, 0.10 eV above the given state."]}, "run_times": ["a search for a fragment's layers with the learned potential PET-MAD (89 atoms): 1,288 s on 16 vCPUs (AMD EPYC).", "anneals by molecular dynamics, and relaxations with a learned potential, and not DFT (76 atoms): 125 s on one shared H100.", "relaxations with a learned potential, and not DFT, 2 runs (76 to 78 atoms): 2 s each on one shared H100.", "rev-vdW-DF2 relaxation of a slab in our DFT code, 10 runs (76 to 78 atoms): 40 to 829 s each on 16 vCPUs (AMD EPYC, Intel Xeon).", "rev-vdW-DF2 single point on a slab in our DFT code, with a search for lower electronic states, 3 runs (76 to 78 atoms): 17 to 294 s each on 16 vCPUs (AMD EPYC).", "a search for a fragment's poses with the learned potential PET-MAD (66 atoms): 98 s on 16 vCPUs (AMD EPYC).", "a search for a fragment's poses among spectators with the learned potential PET-MAD (78 atoms): 268 s on 16 vCPUs (Intel Xeon).", "r²SCAN+rVV10 single point on a slab in our DFT code, with a search for lower electronic states, 2 runs (76 to 78 atoms): 117 to 167 s each on 16 vCPUs (AMD EPYC).", "optB88-vdW single point on a slab in our DFT code, with a search for lower electronic states, 2 runs (76 to 78 atoms): 35 to 47 s each on 16 vCPUs (AMD EPYC).", "RPBE single point on a slab in our DFT code, with a search for lower electronic states, 2 runs (76 to 78 atoms): 31 to 55 s each on 16 vCPUs (AMD EPYC).", "rev-vdW-DF2 force constants of an adsorbate by finite differences in our DFT code (78 atoms): 357 s on 16 vCPUs (Intel Xeon)."]}